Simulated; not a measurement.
{"formula": "Sr2MgZnBi4", "space_group": "I-4m2", "property": "Bader charges", "method": {"name": "r²SCAN+rVV10, with Bader's analysis of the density", "program": "our DFT code", "known_error": "In our tests on over 100 crystals, our DFT code's and VASP's mean charges of an element differed by 0.01 e in the median, and by about 0.3 e at most, in perchlorates, where our DFT code's match a calculation with all the electrons."}, "notes": ["Sites are numbered by element in the order of the structure's list, and are given only where an element's atoms differ by 0.05 e or more.", "A Bader charge is not an oxidation state: in a salt it's usually smaller, and in an alloy it also counts how the atoms share the space.", "Our own script averages the atoms' charges, and gives any maximum of the density on a bond between two like atoms of a non-metal or metalloid to those atoms.", "Electrons between the atoms, as in an electride, count as an atom's unless the density has a maximum there.", "The values leave out spin–orbit coupling."], "values": {"mean_charges_e": {"Sr": 1.38, "Mg": 1.54, "Zn": 0.03, "Bi": -1.09}, "charges_of_unlike_sites_e": {"Bi1": -1.54, "Bi2": -0.64}, "mean_basin_volumes_Å3": {"Sr": 21.1, "Mg": 7.4, "Zn": 21.1, "Bi": 43.1}}, "structure": {"cell": {"a": 4.546, "c": 23.491}, "sites": [["Sr", "4e", 0, 0, 0.1133], ["Mg", "2c", 0, 0.5, 0.25], ["Zn", "2d", 0, 0.5, 0.75], ["Bi", "4e", 0, 0, 0.3272], ["Bi", "4f", 0, 0.5, 0.5009]], "relaxed_in": "r²SCAN+rVV10", "starting_structure": "a calculated one from the Open Quantum Materials Database"}, "ground_state": {"method": "r²SCAN+rVV10", "program": "our DFT code", "energy_above_hull_meV_per_atom": 10, "magnetic_order": "none"}, "run_times": {"this_property": ["Our DFT code, r²SCAN+rVV10 single point with Bader charges (8 atoms, 512 k-points): 48 s on 4 vCPUs (AMD EPYC)."]}}